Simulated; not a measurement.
{"formula": "MgP2", "space_group": "P4_32_12", "property": "Seebeck coefficient against doping and temperature", "of": {"carriers": "holes"}, "method": {"name": "Boltzmann equation at a constant relaxation time, on r²SCAN's bands with spin–orbit coupling", "program": "The DFT code and BoltzTraP2 26.3.1", "known_error": "In our only tests with gaps over 1 eV in r²SCAN, on three oxides and TiCoSb, whose gaps reach 2.2 eV, it fell short of all 14 measured coefficients, typically by a third."}, "notes": ["BoltzTraP2 interpolated the bands from 103 k-points that symmetry leaves distinct, and misses further points near the edges by about 4 meV.", "Each mass is that of one parabolic band with as many holes and the same conductivity or Seebeck coefficient.", "The values without an axis are for grains of all orientations side by side.", "While one sign of carrier conducts, the coefficient depends on how the relaxation time changes with energy, and not on its length. The second set of values has scattering in proportion to the density of states, which in doped crystals missed measurements by more, nearly always falling short, and sometimes had the wrong sign.", "Doping only moves the Fermi level in the static crystal's bands, which is crude at 10²¹ per cm³. Phonon drag and polarons are left out, and whether the crystal can be so doped or so heated isn't calculated.", "The remaining notes are on the crystal's structure and ground state.", "The gap in r²SCAN is typically 20 to 30% too narrow, by our tests."], "caution": "Some of these results are doubtful; see the notes after them.", "values": {"net_doping_per_cm3": [1e+18, 1e+19, 1e+20, 1e+21], "seebeck_coefficient_microvolt_per_K": {"300 K": [657, 459, 268, 103], "600 K": [741, 543, 346, 155], "900 K": [781, 584, 386, 191]}, "seebeck_coefficient_with_scattering_by_density_of_states_microvolt_per_K": {"300 K": [556, 359, 177, 63], "600 K": [679, 481, 286, 115], "900 K": [736, 542, 345, 160]}, "seebeck_coefficient_by_axis_microvolt_per_K": {"a": {"300 K": [657, 459, 270, 111], "600 K": [743, 545, 347, 155], "900 K": [777, 579, 381, 184]}, "c": {"300 K": [656, 458, 264, 89], "600 K": [738, 540, 343, 155], "900 K": [788, 591, 393, 202]}}, "conductivity_over_relaxation_time_1e18_per_ohm_m_s": {"300 K": [0.017, 0.17, 1.6, 13], "600 K": [0.012, 0.12, 1.2, 9.9], "900 K": [0.0091, 0.091, 0.9, 8.1]}, "conductivity_over_relaxation_time_by_axis_1e18_per_ohm_m_s": {"a": {"300 K": [0.016, 0.15, 1.5, 12], "600 K": [0.011, 0.11, 1.1, 9.3], "900 K": [0.0083, 0.083, 0.82, 7.4]}, "c": {"300 K": [0.021, 0.21, 2.0, 14], "600 K": [0.014, 0.14, 1.3, 11], "900 K": [0.011, 0.11, 1.0, 9.4]}}, "undoped_seebeck_coefficient_microvolt_per_K": {"900 K": -466}, "undoped_seebeck_coefficient_with_scattering_by_density_of_states_microvolt_per_K": {"900 K": -873}, "undoped_seebeck_coefficient_by_axis_microvolt_per_K": {"a": {"900 K": -555}, "c": {"900 K": -256}}, "undoped_conductivity_over_relaxation_time_1e18_per_ohm_m_s": {"900 K": 0.00041}, "undoped_conductivity_over_relaxation_time_by_axis_1e18_per_ohm_m_s": {"a": {"900 K": 0.00043}, "c": {"900 K": 0.00036}}, "undoped_carriers_of_each_sign_per_cm3": {"900 K": 1.2e+16}, "fermi_level_below_the_valence_band_top_eV": {"300 K": [-0.13, -0.07, 0.0, 0.08], "600 K": [-0.33, -0.21, -0.09, 0.05], "900 K": [-0.55, -0.37, -0.19, 0.01]}, "conductivity_mass_in_electron_masses": {"300 K": [1.6, 1.6, 1.7, 2.2], "600 K": [2.4, 2.4, 2.4, 2.8], "900 K": [3.1, 3.1, 3.1, 3.5]}, "seebeck_mass_in_electron_masses": {"300 K": [3.5, 3.6, 3.6, 3.7], "600 K": [3.4, 3.4, 3.4, 3.2], "900 K": [3.1, 3.1, 3.1, 3.0]}, "highest_power_factor_over_relaxation_time_1e10_W_per_m_K2_s": {"300 K": 16, "600 K": 25, "900 K": 29}, "doping_at_that_power_factor_per_cm3": {"300 K": 4e+20, "600 K": 7e+20, "900 K": 1e+21}, "seebeck_coefficient_at_that_power_factor_microvolt_per_K": {"300 K": 161, "600 K": 182, "900 K": 191}, "gap_of_these_bands_eV": 1.65}, "structure": {"cell": {"a": 5.31, "c": 19.639}, "sites": [["Mg", "8b", 0.1256, 0.3535, 0.1991], ["P", "8b", 0.0191, 0.0225, 0.6272], ["P", "8b", 0.196, 0.7199, 0.436]], "relaxed_in": "r²SCAN", "starting_structure": "a guess, made by putting other elements into another crystal's structure, and relaxing or resizing it with learned potentials"}, "ground_state": {"method": "r²SCAN", "program": "dft", "energy_above_hull_meV_per_atom": 60, "magnetic_order": "none"}, "notes_on_the_results": {"notes": ["The bands have a gap of 1.65 eV, against a gap of 1.66 eV without spin–orbit coupling.", "Within 0.3 eV of their top, the valence bands have maxima at a point near k = (0.24, 0.24, 0) (4 valleys), at a point near k = (0.14, 0, 0) (one valley, 0.05 eV lower), at a point near k = (0.14, 0.14, 0) (4 valleys, in one spin–orbit branch, 0.09 eV lower), at a point near k = (0.14, 0.14, 0) (one valley, in one spin–orbit branch, 0.10 eV lower) and further off at other points. Here k is in the reciprocal axes of the conventional cell. Valleys with a barrier of under 15 meV between them count as one. Where the coupling parts the spins, a valley that is named for a point may lie beside it.", "The undoped values hang on the gap, and the coefficient above all on the assumption that electrons and holes have the same relaxation time. At 900 K they hold only for a perfect crystal, since a real one's defects can outnumber so few carriers. At 900 K the coefficient can be tens of μV/K off, since the sums count no state over 18 kT from the Fermi level. At 300 and 600 K the gap is too wide for the sums to give them.", "The highest power factor is sought among the dopings of 10¹⁷ to 10²¹ per cm³ that give the coefficient the carriers' own sign, and leave the Fermi level within 0.5 eV of the gap. At 900 K it is still rising at one of those limits."]}, "run_times": {"this_property": ["r²SCAN+SOC single point with band energies, 3 runs (24 atoms, 18 k-points): from 39 s (bands at 16 k-points) to 1.9 min (bands at 78 k-points) on 16 vCPUs (AMD EPYC), summing to 3.4 min.", "BoltzTraP2, band interpolation and Boltzmann transport (24 atoms, 42 bands, 103 irreducible k-points): 5 s on 4 vCPUs (AMD EPYC).", "BoltzTraP2, band interpolation and search for valleys (24 atoms, 42 bands, 103 irreducible k-points): 2 s on 4 vCPUs (AMD EPYC).", "Together these used 54 vCPU-minutes."]}}